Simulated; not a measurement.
{"material": "amorphous As₄₀Se₆₀", "family": "infrared chalcogenide glasses", "design": {"base": "Se", "second": "As", "second_percent": 40, "third": null, "third_percent": 0, "fourth": null, "fourth_percent": 0}, "nominal_atomic_percent": {"As": 40.0, "Se": 60.0}, "method": "One cell of this glass, which learned potentials quenched from the melt and DFT then relaxed. One cell's values scatter about the glass's. The melts were cooled under a load, which was chosen to bring six trial glasses near their measured densities. So fast a quench leaves more disorder than a real glass has, and the composition may really crystallise or unmix. VASP then calculated the cells in r²SCAN+rVV10 at one k-point, without spin. A cell counts as relaxed if no force is over 0.15 eV/Å. A learned potential proposes how the ions follow a strain or a field, and directions in which it slides are pinned. That can leave one cell's modulus a fifth too high. The moduli are Voigt's averages, an upper bound. Neighbours are counted within 0.4 Å of the sum of their covalent radii but not across four-membered rings, and their means are over the atoms. The mean bond length averages each kind of bond's median. The formation energy is from the elements' crystals and molecules, whose runs had their own cutoff and k-meshes, with no correction. The electrons' responses are plain r²SCAN's. The spectrum is of independent electrons on a finer mesh, with the empty bands raised by HSE06's shift. Tauc's line is fitted where α is 100,000 to 400,000 per cm. The index is at 1550 nm, from that spectrum alone. The index leaves out the defects' absorption, below the Tauc gap or under 0.25 eV in r²SCAN. A nearly gapless cell's index can be a fifth from the others'.", "check_against_measurements": {"summary": "Against measurements on chalcogenide films and glasses, this method's mean error, and its root-mean-square error in a change, were: density 3% low and 4% (32 cases, and 1 with no value); Young's modulus 14% low and 20% (32 cases); index 7% high and 11% (18 cases); dielectric constant κ 4% high and 24% (8 cases, and 2 with no value); Tauc gap 22% low and 29% (27 cases). Over amorphous materials of all sorts, they were 1% high and 2% for 50 bond lengths, and 1% high and 13% for 53 coordination numbers. Between like materials the Tauc gap did no better than predicting no change. There were too few cases to judge dielectric constant κ. No formation energy or thermal conductivity was compared.", "properties": {"density": {"bar": "met", "least_change_taken_as_resolved": "10%"}, "Young's modulus": {"bar": "missed, with an error in a change of 20%, against a bar of 13% and 44% for predicting no change", "least_change_taken_as_resolved": "22%"}, "refractive index": {"bar": "missed, with an error in a change of 11%, against a bar of 3.5% and 22% for predicting no change", "least_change_taken_as_resolved": "13%"}, "mean bond length": {"bar": "missed, with an error in a change of 2.7% among films, against a bar of 2% and 22% for predicting no change", "least_change_taken_as_resolved": "4%"}, "mean coordination number": {"bar": "missed, with an error in a change of 13% (15% among films), against a bar of 10% and 69% for predicting no change", "least_change_taken_as_resolved": "17%"}}, "failed": {"Tauc gap, between like materials": "an error in a change of 29%, against a bar of 9% and 24% for predicting no change"}}, "atoms_in_the_cell": {"As": 40, "Se": 60}, "density_g_per_cm3": 4.419, "youngs_modulus_gpa": 16.42, "mean_coordination": 2.4, "mean_bond_length_angstrom": 2.425, "formation_energy_ev_per_atom": -0.038, "bulk_modulus_gpa": 12.617, "shear_modulus_gpa": 6.399, "failures": [], "structure_from_the_learned_potential": {"cubic_cell_side_angstrom": 14.26, "positions_angstrom": {"As": [[8.386, 0.063, 6.527], [14.21, 12.774, 0.22], [13.785, 0.98, 14.184], [9.823, 8.009, 3.583], [5.356, 11.248, 7.937], [0.455, 4.795, 3.886], [10.422, 5.886, 0.406], [1.811, 9.205, 2.676], [11.022, 12.913, 12.953], [9.675, 3.198, 8.224], [10.733, 3.875, 3.362], [6.304, 5.625, 8.68], [3.957, 9.753, 5.275], [12.097, 9.472, 9.475], [8.424, 9.693, 0.941], [0.539, 1.335, 3.228], [4.077, 2.002, 4.385], [1.047, 4.558, 11.63], [5.12, 1.287, 11.054], [1.191, 10.019, 12.711], [4.448, 9.061, 12.484], [5.18, 13.04, 4.945], [12.855, 5.747, 9.9], [11.711, 11.665, 6.829], [12.401, 10.534, 2.171], [0.51, 6.245, 6.93], [12.683, 1.131, 7.698], [7.364, 11.894, 4.368], [10.408, 6.787, 7.253], [7.905, 13.328, 14.245], [9.09, 2.139, 0.097], [7.392, 2.881, 3.147], [1.904, 7.054, 14.184], [1.558, 12.289, 3.551], [9.08, 6.534, 10.833], [3.171, 1.712, 13.723], [3.691, 7.878, 7.772], [14.098, 12.043, 7.433], [3.379, 12.769, 10.15], [8.127, 8.614, 11.814]], "Se": [[2.069, 4.899, 5.652], [8.978, 7.891, 8.846], [2.564, 6.946, 2.251], [13.848, 13.808, 9.054], [1.129, 1.439, 12.395], [2.44, 2.777, 2.744], [1.253, 4.742, 14.053], [10.733, 10.221, 3.919], [5.98, 3.226, 8.408], [9.171, 2.435, 6.046], [10.978, 1.512, 9.365], [10.825, 11.463, 9.058], [8.652, 13.924, 4.184], [12.174, 4.962, 1.766], [4.522, 14.085, 12.929], [3.135, 10.234, 14.156], [6.682, 11.258, 0.349], [8.611, 4.983, 2.962], [2.974, 11.947, 7.92], [12.941, 4.037, 11.608], [4.883, 7.555, 5.712], [13.249, 6.357, 5.062], [12.035, 6.775, 13.042], [0.704, 12.348, 12.263], [11.476, 13.938, 6.172], [13.849, 4.377, 8.192], [8.074, 11.398, 6.543], [7.816, 2.268, 9.471], [6.851, 2.736, 0.805], [1.581, 9.13, 5.076], [6.786, 5.712, 11.016], [8.852, 13.348, 11.978], [2.037, 13.264, 1.331], [5.784, 12.338, 10.089], [10.386, 1.829, 2.105], [0.105, 10.263, 9.0], [13.409, 12.224, 3.646], [10.085, 9.962, 12.194], [4.274, 3.245, 12.214], [8.813, 7.794, 5.749], [5.054, 0.263, 3.025], [4.522, 10.181, 3.081], [12.268, 8.363, 7.325], [13.511, 2.796, 4.642], [13.669, 8.516, 2.188], [3.274, 0.892, 9.608], [2.732, 9.617, 10.872], [9.809, 4.1, 13.168], [11.878, 0.913, 12.724], [5.914, 0.323, 6.601], [3.991, 6.754, 13.04], [5.385, 3.991, 3.857], [0.575, 6.846, 10.775], [7.613, 7.777, 13.988], [11.607, 8.99, 13.726], [10.086, 12.809, 0.935], [3.915, 5.736, 8.842], [1.509, 14.252, 4.982], [7.555, 8.603, 2.923], [5.379, 9.047, 9.048]]}}, "structure_relaxed_by_dft": {"cubic_cell_side_angstrom": 14.271, "positions_angstrom": {"As": [[8.386, 0.084, 6.781], [0.01, 12.922, 0.261], [13.869, 1.122, 14.169], [9.905, 8.041, 3.465], [5.414, 11.138, 8.212], [0.398, 4.63, 3.827], [10.463, 5.959, 0.451], [1.61, 9.145, 2.676], [11.137, 13.0, 12.965], [9.838, 3.174, 8.208], [10.668, 3.783, 3.304], [6.252, 5.711, 8.666], [3.797, 9.751, 5.33], [11.911, 9.439, 9.353], [8.49, 9.74, 0.826], [0.507, 1.165, 3.269], [4.022, 2.089, 4.365], [1.054, 4.469, 11.594], [5.151, 1.384, 10.862], [1.234, 10.093, 12.812], [4.517, 9.107, 12.565], [5.082, 13.164, 4.984], [12.909, 5.841, 9.898], [12.156, 11.736, 6.76], [12.409, 10.621, 2.082], [0.518, 6.174, 6.83], [12.901, 1.117, 7.998], [7.086, 11.806, 4.409], [10.451, 6.853, 7.111], [7.967, 13.383, 14.213], [8.859, 2.267, 0.019], [7.294, 2.981, 3.145], [1.951, 7.031, 14.155], [1.64, 12.191, 3.519], [9.167, 6.574, 10.736], [3.212, 1.877, 13.559], [3.575, 7.922, 7.883], [0.111, 12.082, 7.941], [3.292, 12.893, 10.071], [8.271, 8.676, 11.708]], "Se": [[2.025, 4.725, 5.587], [9.025, 7.926, 8.736], [2.465, 6.917, 2.262], [13.727, 13.76, 9.548], [1.105, 1.554, 12.296], [2.361, 2.693, 2.697], [1.404, 4.679, 14.019], [10.675, 10.301, 3.771], [6.103, 3.285, 8.408], [9.105, 2.293, 6.091], [10.924, 1.37, 9.363], [10.839, 11.497, 8.766], [8.816, 13.464, 4.619], [12.177, 4.81, 1.712], [4.503, 14.206, 12.753], [3.173, 10.186, 0.016], [6.715, 11.359, 0.422], [8.62, 5.049, 2.954], [3.123, 11.756, 7.804], [12.936, 4.061, 11.559], [4.684, 7.533, 5.808], [13.236, 6.252, 4.992], [12.064, 6.8, 13.059], [0.86, 12.441, 12.367], [11.889, 14.023, 6.24], [13.828, 4.407, 8.176], [7.098, 10.584, 6.523], [7.942, 2.517, 9.599], [6.669, 2.923, 0.832], [1.43, 9.106, 5.092], [6.841, 5.826, 10.986], [8.974, 13.392, 11.949], [2.129, 13.283, 1.365], [5.682, 12.396, 10.251], [10.097, 1.778, 2.023], [0.019, 10.151, 9.319], [13.484, 12.194, 3.616], [10.205, 10.031, 12.151], [4.298, 3.351, 11.989], [8.856, 7.911, 5.632], [5.275, 0.421, 3.097], [4.517, 10.271, 3.196], [12.342, 8.373, 7.205], [13.437, 2.65, 4.609], [13.571, 8.504, 2.141], [3.294, 0.947, 9.382], [2.773, 9.678, 10.967], [9.71, 4.248, 13.199], [11.867, 1.041, 12.832], [5.935, 0.202, 6.795], [4.076, 6.775, 13.069], [5.297, 4.111, 3.909], [0.67, 6.823, 10.756], [7.693, 7.832, 13.884], [11.749, 9.044, 13.693], [10.098, 12.767, 0.899], [3.867, 5.793, 8.948], [1.574, 14.144, 5.005], [7.632, 8.535, 2.751], [5.405, 8.947, 9.199]]}}, "run_times": ["melt and quench on a learned NEP in LAMMPS, and an anneal on PET-MAD-S 1.6, 6 runs (100 atoms): 1,158 to 1,281 s each on 4 vCPUs (AMD EPYC).", "r²SCAN+rVV10 relaxation in VASP, 6 runs (100 atoms): 591 to 2,623 s each on 16 vCPUs (AMD EPYC, Intel Xeon).", "r²SCAN response to a field in VASP, 3 runs (100 atoms): 1,380 to 2,401 s each on 16 vCPUs (AMD EPYC, Intel Xeon).", "r²SCAN+rVV10 force constants in VASP, 3 runs (100 atoms): 415 to 450 s each on 16 vCPUs (AMD EPYC, Intel Xeon).", "r²SCAN+rVV10 elastic constants in VASP, 6 runs (100 atoms): 533 to 1,051 s each on 16 vCPUs (AMD EPYC, Intel Xeon).", "HSE06 levels in VASP, 4 runs (100 atoms): 165 to 238 s each on 16 vCPUs (AMD EPYC, Intel Xeon).", "r²SCAN optical spectrum in VASP, 4 runs (100 atoms): 398 to 748 s each on 16 vCPUs (AMD EPYC, Intel Xeon).", "r²SCAN response to a field in VASP, with no result: 75 s on 16 vCPUs (AMD EPYC)."]}